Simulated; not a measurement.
{"formula": "Mn2Pd4GaSn", "space_group": "R-3m", "property": "relaxed structure and formation energy", "method": {"name": "r²SCAN", "program": "dft", "known_error": "On magnetic metals in our tests, it missed measured formation enthalpies by 0.08 eV per atom and volumes by 2% on average. Its competing phases and elements may have used any of our builds. Put on one zero, their energies agreed within 0.13 meV per atom in nine of ten, but about one magnetic run in fifty ended in another state."}, "notes": ["A learned potential took the relaxation's first steps, and DFT finished it. No distortion of lower symmetry was looked for, except any that an order of spins or orbitals brings, so the crystal may be unstable against one.", "The values with spin–orbit coupling rest on a further run, with no atom moved and the spins started along c. All the others leave it out.", "The hull is built from a list of measured and predicted phases of these elements, in the same method. Most of those were relaxed by a learned potential and then loosely by DFT, which in a few left the potential's cell as it was.", "In our tests the cohesive energies of 22 transition metals missed by 0.4 eV per atom on average, and a compound carries its elements' errors in proportion.", "The states at the Fermi level are averaged over about 0.1 eV.", "A label such as Pd1 counts that element's sites, in the structure's order.", "Our list of phases has no other structure of this formula, so none was compared.", "r²SCAN puts grey tin, the reference for Sn, about 0.1 eV per atom too far below white tin, the metal (against the real difference in Mehl et al., arXiv:2010.07168). So a metal's formation energy can be about 0.1 eV too high for each Sn atom, as our fit to measured intermetallics also finds, with a wide scatter. That changes its energy above the hull only where elemental Sn is a competing phase.", "r²SCAN can give a metal moments that are too large, or that the real one lacks, and can choose the wrong order."], "values": {"formation_energy_eV_per_atom": -0.555, "energy_above_hull_meV_per_atom": 9, "cohesive_energy_eV_per_atom": 4.18, "band_gap_eV": 0.0, "states_at_fermi_level_per_eV_per_atom": 0.34, "unenhanced_sommerfeld_coefficient_mJ_per_K2_per_mol_of_atoms": 0.81, "density_g_per_cm3": 9.7, "volume_Å3_per_atom": 15.49, "magnetic_order": "ferromagnetic", "kind_of_order_is_decided_in_this_method": true, "net_moment_μB_per_formula_unit": 8.83, "formation_energy_with_spin_orbit_eV_per_atom": -0.551, "band_gap_with_spin_orbit_eV": 0.0, "states_at_fermi_level_with_spin_orbit_per_eV_per_atom": 0.35, "dimensions_of_bonding": 3, "is_polar": false, "nearest_neighbours_Å": {"Pd–Ga": 2.6, "Mn–Pd": 2.64, "Pd–Sn": 2.76}, "neighbours": {"Mn": "8 Pd at 2.64 to 2.86 Å, 3 Ga at 3.14 Å and 3 Sn at 3.14 Å", "Pd1": "1 Ga at 2.60 Å, 4 Mn (3 at 2.68 and 1 at 2.86 Å), 3 Sn at 2.76 Å and 3 Pd at 3.11 Å", "Pd2": "4 Mn (1 at 2.64 and 3 at 2.74 Å), 3 Ga at 2.69 Å, 1 Sn at 2.81 Å and 6 Pd (3 at 3.05 and 3 at 3.11 Å)", "Ga": "8 Pd (2 at 2.60 and 6 at 2.69 Å) and 6 Mn at 3.14 Å", "Sn": "8 Pd (6 at 2.76 and 2 at 2.81 Å) and 6 Mn at 3.14 Å"}, "lowest_mixture_of_other_formulas": [{"formula": "Pd2MnSn", "space_group": "Fm-3m", "share_of_atoms": 0.5, "formation_energy_eV_per_atom": -0.529, "structure_is_from": "the Materials Project"}, {"formula": "PdGa", "space_group": "P2_13", "share_of_atoms": 0.25, "formation_energy_eV_per_atom": -0.656, "structure_is_from": "the Materials Project"}, {"formula": "MnPd", "space_group": "P4/mmm", "share_of_atoms": 0.25, "formation_energy_eV_per_atom": -0.544, "structure_is_from": "the Materials Project"}], "energy_above_that_mixture_meV_per_atom": 9}, "structure": {"cell": {"a": 4.435, "c": 21.824}, "sites": [["Mn", "6c", 0, 0, 0.2503], ["Pd", "6c", 0, 0, 0.1191], ["Pd", "6c", 0, 0, 0.3714], ["Ga", "3a", 0, 0, 0], ["Sn", "3b", 0, 0, 0.5]], "relaxed_in": "r²SCAN", "before_relaxation": {"source": "a calculated one, made by putting other elements into a structure from the Materials Project or the Crystallography Open Database and relaxing it with the learned potential PET-OMat", "space_group": "R-3m", "cell": {"a": 4.458, "c": 21.938}, "sites": [["Mn", "6c", 0, 0, 0.2504], ["Pd", "6c", 0, 0, 0.1191], ["Pd", "6c", 0, 0, 0.3718], ["Ga", "3a", 0, 0, 0], ["Sn", "3b", 0, 0, 0.5]]}}, "notes_on_the_results": {"notes": ["The formation energy is relative to antiferromagnetic δ-Mn (lower in r²SCAN than its usual form), fcc Pd (ferromagnetic in r²SCAN, unlike the real metal; the moments lower that metal by about 10 meV per Pd atom), α-Ga and grey Sn."]}, "run_times": {"relaxation_and_ground_state": ["r²SCAN single point, 3 runs (8 atoms, spin-polarised): from 8 s (108 k-points) to 21 s (392 k-points, light settings) on 4 vCPUs (AMD EPYC), summing to 40 s.", "r²SCAN single point, 10 runs (spin-polarised): from 8 s (16 atoms, 196 k-points, light settings) to 49 s (32 atoms, 200 k-points, light settings) on 16 vCPUs (AMD EPYC), summing to 3.2 min.", "r²SCAN relaxation, 3 runs (spin-polarised): from 11 s (8 atoms, 338 k-points, 4 steps) to 50 s (16 atoms, 432 k-points, 4 steps) on 16 vCPUs (AMD EPYC), summing to 89 s.", "r²SCAN single point with band energies (8 atoms, 864 k-points, bands at 180 k-points, spin-polarised): 19 s on 16 vCPUs (AMD EPYC).", "r²SCAN single point with density of states (8 atoms, 196 k-points, 1,568-point k-mesh for the density of states, spin-polarised): 14 s on 16 vCPUs (AMD EPYC).", "r²SCAN+SOC single point with density of states (8 atoms, 196 k-points, 1,568-point k-mesh for the density of states): 28 s on 16 vCPUs (AMD EPYC).", "Together these used 95 vCPU-minutes."]}}